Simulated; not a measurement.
{"formula": "FrCrF4", "space_group": "P-62m", "property": "orbital make-up of the electronic states", "method": {"name": "r²SCAN+U (U = 1 eV on Cr), with Löwdin's projections of the states", "program": "our DFT code", "known_error": "In our tests on eleven compounds of Cr to Ni, VASP's U, which acts on other orbitals than our DFT code's, gave the d states 1 to 9 points more of the valence edge, in one made the lowest empty state another band's, and moved the d states' centre up by up to 0.4 eV and the anion's p down by up to 0.6 in the five where those were compared, while another choice of orbitals often changes a share by 10 to 60% of itself."}, "notes": ["Our DFT code projects the states on free atoms' orbitals, made orthogonal by Löwdin's method, and our own script averages over energy, so counts and shares are approximate.", "A shell's centre is the mean energy of the middle 80% of its filled states, over all its element's atoms, and its marks are the means around their 10% and 90% points. Its count includes its share of the bonds, so a formally empty shell has one too.", "What a shell has below the lowest energy that is counted, as in the 2s bands of N, O and F, is left out, so its count can be short.", "Energies are from the valence-band top, and states are counted down to −12 eV. A shell may have gaps between its marks, so its centre is a mean and needn't be a level. Weight in a distant band can pull a mark far out, and the centre too.", "The U lowers the filled states of the shell that it acts on and raises the empty ones, so these figures depend on its size.", "The shares of the highest filled and the lowest empty state are means over any states that are degenerate with them. Those within 0.3 eV can differ, since a flatter band nearby can outweigh that state.", "The rest of the states lies in shells that aren't named, such as most elements' outer s, or in no orbital, as between the atoms. Most metals' empty p shells aren't projected on, so their neighbours' counts and shares take in part of that weight.", "The values leave out spin–orbit coupling.", "The remaining notes are on the crystal's structure and ground state.", "Nearly all the compounds of Fr from which the hull is built are copies of like elements' compounds, so a missing competing phase is likelier than usual.", "In our tests on five chlorides and bromides, the gap in r²SCAN with a U was up to 1.5 eV too narrow. We have tested no fluoride, whose gap may be several eV too narrow.", "r²SCAN+U can choose the wrong magnetic order, or give one to a crystal that really has none."], "values": {"filled_shells": {"Cr 3d": {"electrons_per_atom": 3.9, "centre_eV": -2.15, "lower_mark_eV": -5.6, "upper_mark_eV": -0.1}, "F 2p": {"electrons_per_atom": 5.7, "centre_eV": -3.54, "lower_mark_eV": -5.6, "upper_mark_eV": -2.0}}, "shares_within_0.3_eV_of_the_valence_band_top_percent": {"Cr 3d": 65, "F 2p": 31, "the rest": 4}, "shares_within_0.3_eV_of_the_conduction_band_bottom_percent": {"Cr 3d": 81, "F 2p": 9, "the rest": 10}, "shares_of_the_highest_filled_state_percent": {"Cr 3d": 63, "F 2p": 32, "the rest": 5}, "shares_of_the_lowest_empty_state_percent": {"Cr 3d": 82, "F 2p": 7, "the rest": 11}}, "structure": {"cell": {"a": 9.781, "c": 3.899}, "sites": [["Fr", "3f", 0.4278, 0, 0], ["Cr", "3g", 0.7784, 0, 0.5], ["F", "3f", 0.782, 0, 0], ["F", "3g", 0.1642, 0, 0.5], ["F", "6k", 0.1586, 0.7265, 0.5]], "relaxed_in": "r²SCAN+U (U = 1 eV on Cr)", "starting_structure": "a guess, made by putting other elements into another crystal's structure, with its cell estimated from like compounds, by learned potentials and a fit to DFT's volumes"}, "ground_state": {"method": "r²SCAN+U", "program": "our DFT code", "energy_above_hull_meV_per_atom": 0, "magnetic_order": "antiferromagnetic"}, "run_times": {"this_property": ["Our DFT code, r²SCAN+U single point with density of states (36 atoms, 36 k-points, 7×7×7 k-mesh for the density of states, spin-polarised): 6.3 min on 16 vCPUs (Intel Xeon)."]}}